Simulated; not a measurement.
{"formula": "SrCu2GeS4", "space_group": "P3_221", "property": "point defect", "of": {"defect": "Ge on Cu's site"}, "method": {"name": "r²SCAN supercell at one k-point, searched from several starting structures in PBEsol, corrected for its size, and set against HSE06's band edges", "program": "VASP 6.6.1, with our DFT code for the band edges and the permittivity, and pydefect 0.10.1 for the correction", "known_error": "This sort of defect wasn't checked systematically, but donors' levels deeper than 0.1 eV were 0.4 eV from measured ones on average, and anion vacancies' 0.6 eV; formation energies were 0.5 eV off for Schottky and Frenkel pairs, nearly all in halides, and a like calculation of neutral oxygen vacancies was 0.8 eV off."}, "notes": ["Only the nearest neighbours are listed, so longer bonds may be left out.", "The remaining notes are on the crystal's structure and ground state.", "r²SCAN puts Cu's and Ag's filled d levels too high, so such a compound's gap is typically 0.6 to 1.1 eV too narrow, and can close."], "caution": "Some of these results are doubtful; see the notes after them.", "structure": {"cell": {"a": 6.138, "c": 15.208}, "sites": [["Sr", "3a", 0.4454, 0, "2/3"], ["Cu", "6c", 0.0752, 0.4237, 0.5782], ["Ge", "3b", 0.2854, 0, "1/6"], ["S", "6c", 0.0371, 0.5277, 0.948], ["S", "6c", 0.1022, 0.7674, 0.5022]], "relaxed_in": "r²SCAN", "starting_structure": "a measured one from the Crystallography Open Database"}, "values": {"host_band_gap_eV": 2.39, "stable_charges": null, "transition_levels": [{"charges": "+1/-1", "above_valence_band_eV": null, "below_conduction_band_eV": null}, {"charges": "-1/-2", "above_valence_band_eV": null, "below_conduction_band_eV": null}], "formation_energy_with_fermi_level_at_valence_band_top_eV": {"+3": 0.56, "+1": 0.32, "0": 2.05, "-1": null, "-2": 5.26, "-3": 7.9}, "formation_energy_with_fermi_level_in_mid_gap_eV": 1.52, "growth_for_these_energies": {"favours_the_defect": "most", "chemical_potentials_from_elements_at_0_K_eV": {"Ge": 0.0, "Cu": -0.2}, "in_equilibrium_with": ["elemental Ge", "solid Cu₅Ge₂S₇ (structure by analogy)", "solid Sr₂Ge₂S₅ (structure by analogy)"]}, "opposite_growth": {"chemical_potentials_from_elements_at_0_K_eV": {"Ge": -0.21, "Cu": 0.0}, "in_equilibrium_with": ["solid SrS from the Materials Project", "solid Cu₃GeS₄ from Alexandria"], "adds_to_formation_energy_eV": 0.41}, "unpaired_electrons": {"+1": 0, "-1": 0, "-2": 1}}, "ground_state": {"method": "r²SCAN", "program": "our DFT code", "energy_above_hull_meV_per_atom": 0, "magnetic_order": "none"}, "notes_on_the_results": {"notes": ["Charges from +3 to −3 were calculated, in a supercell of 72 atoms whose images lie 10.6 Å apart. There, at one mean-value k-point, away from Γ, VASP relaxed 29 defect structures with PBEsol, and then, with r²SCAN, the best at each charge that the defect held. A relaxation stops, often at its first step in the second functional, once it is predicted to gain under 4 meV more in the first or 8 meV in the second, and that gain is counted. One that runs out of steps may have up to 50 meV left. The size correction (after Kumagai and Oba) uses a static permittivity of 10.7 to 11.0 by axis. Of two sites it is on the one that is lowest at a charge of +3, by 0.01 eV in PBEsol. Its other charges were started only there, and on another site its levels may differ.", "Aligned by the mean electrostatic potential, HSE06's valence-band top lies 0.65 eV below r²SCAN's, and its conduction-band bottom 0.19 eV above r²SCAN's, whose gap is 1.54 eV with the supercell's settings. Unless it is said below, a deep level stays put while those edges move, so its depth changes by that edge's shift.", "At a charge of +1, it has 3 S at 2.41 to 2.44 Å, where Cu had 4 S at 2.29 to 2.34 Å (of which 1 S is now 3.81 Å away), and lies 1.5 Å off the site. At a charge of −2, with one unpaired electron and 51% of the atoms' spin on one Ge and two S, it has 2 S at 2.23 to 2.43 Å and 1 Ge at 2.48 Å, where Cu had 4 S at 2.29 to 2.34 Å (of which 2 S are now 3.23 to 3.28 Å away), and lies 1.5 Å off the site, and one S atom has moved 1.6 Å off its site.", "At a charge of +3 it or the atoms near it can rearrange, but the best such structure that was found misses being stable by 0.23 eV where it comes nearest: it has 4 S at 2.33 to 2.40 Å, where Cu had 4 S at 2.29 to 2.34 Å.", "The following capture's numbers are only for information, and aren't settled, since the energy of one of its two charges isn't. At a charge of −2 the defect can capture a hole from the valence-band top, which frees 1.26 eV. Its luminescence isn't settled, since with the atoms held the charge of −1 came out below its relaxed state, so these numbers are only for information. The relaxation is −0.26 eV within the cell, and −0.18 eV with the correction for its size, which would put the emission's peak at 1.44 eV. This capture is at the level (−1/−2), 1.26 eV above the valence-band top and 1.12 eV below the conduction-band bottom. That isn't among the levels above, since the state at a charge of −1 misses being stable by 0.38 eV where it comes nearest. In that state, it has 3 S at 2.18 to 2.55 Å, where Cu had 4 S at 2.29 to 2.34 Å (of which 1 S is now 3.86 Å away), and lies 1.4 Å off the site, and one S atom has moved 0.7 Å towards the defect's site.", "Not every starting structure settled in the search for a distortion that traps an electron at a charge of +3, so a lower state at a charge of +2 may have been missed.", "These further numbers aren't settled. At a charge of +2 the search for a trapped electron found one that is bound by 1.69 eV, but its level reached the gap's other edge, where this method can't follow it. The distortion that traps the electron costs 0.46 eV, so that its light would peak at 0.24 eV.", "At a charge of −1 the search missed a lower structure, that of the next charge, so its energy and levels aren't settled.", "These numbers aren't settled, and are only for information. The charges that came out stable are +1 and −2. With the Fermi level at the valence-band top, the formation energy came out at 4.00 eV at a charge of −1. Counted from the valence-band top, the runs put the level (+1/−2) at 1.65 eV.", "The remaining notes are on the crystal's structure and ground state.", "The crystal's relaxation began in space group P3_2 with 24 atoms in the primitive cell, and ended within 0.03 Å of the higher symmetry of space group P3_221.", "An estimate puts this formula's other structure higher. It rests on a stored DFT result in ABINIT's r²SCAN, shifted by a fit to the scale of our DFT code's r²SCAN. Only the shift depends on a structure that a learned potential relaxed."]}, "run_times": {"this_property": ["Our DFT code, r²SCAN single point, 2 runs (24 atoms): 23 s (72 k-points) and 28 s (32 k-points) on 4 vCPUs.", "Our DFT code, HSE06 single point with band energies (24 atoms, 32 k-points, bands at 4 k-points): 4.4 min on 16 vCPUs (AMD EPYC).", "Our DFT code, r²SCAN single point with band energies (24 atoms, 50 k-points, bands at 4 k-points): 16 s on 16 vCPUs (AMD EPYC).", "Our DFT code, r²SCAN DFPT Γ-point phonons, permittivity and Born charges with their ground state (24 atoms, 36 k-points, further k-points of its own for the field's response): 4.0 min on 16 vCPUs (Intel Xeon).", "pydefect, finite-size charge corrections, 36 runs: 2 to 5 s each on 4 vCPUs, summing to 91 s.", "Its runs, timed or not, include those on the perfect crystal, and any on an element, but not those behind its hull of competing phases."]}}